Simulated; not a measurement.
{"formula": "SrTiO3", "space_group": "Pm-3m", "property": "a dopant's or impurity's charge states, levels and formation energy", "of": {"defect": "Bi on Ti's site"}, "series": ["Guests on Ti's site in SrTiO3 (Pm-3m)", "Bi on Ti's site in different crystals"], "results": {"r²SCAN": {"method": {"name": "r²SCAN supercell at one k-point, searched from several starting structures in PBEsol, corrected for its size, and set against HSE06's band edges, with the energies of the states that are stable or nearly so from a larger supercell of 130 atoms", "program": "VASP 6.6.1 for the supercells and the alignment of the band edges, and our DFT code for the host's permittivities, gap in HSE06 and competing phases, with our own scripts for the search, the relaxations and the size correction", "known_error": "As it's run here, 16 levels of single donors were 0.12 eV from measured ones on average, or 39% of their mean depth. It gave no value for 4 more, which may be the harder ones. The tests of the method as it's run here weren't blind: the calculation, and our rules for which values count, were refined after results on those cases had been seen, though nothing was fitted to them. With earlier builds and no larger supercell, a blind test missed our pass mark on 20 donors, whose depths were 0.15 eV from measured ones on average (75% of the mean depth). Formation energies were checked only for 8 interstitial 3d metals in Si, and were 0.43 eV (16%) from measured ones on average, and mostly too low.", "formation_energies": "They are VASP's, all lowered by 0.12 eV, which is our DFT code's difference from it on single points at a charge of +1, each with its own elements. That is because VASP's PAW files here are lighter."}, "values": {"host_band_gap_in_HSE06_eV": 3.33, "stable_charges": null, "transition_levels": [{"charges": "+1/0", "above_valence_band_eV": null, "below_conduction_band_eV": null}], "formation_energy_with_fermi_level_at_valence_band_top_eV": {"+1": -0.67, "0": null}, "formation_energy_with_fermi_level_in_mid_gap_eV": 1.0, "growth_for_these_energies": {"favours_the_defect": "most", "chemical_potentials_from_elements_at_0_K_eV": {"Bi": -1.73, "Ti": -8.87}, "in_equilibrium_with": ["O₂ gas at 1000 K and 1 bar", "solid SrBi₂O₄ from the Materials Project", "solid Sr₄Ti₃O₁₀ from the Materials Project"]}}, "bader_charges": {"method": "Bader's partition of r²SCAN's density in our DFT code, on VASP's structures and spins, in units of e. They are usually much smaller than formal charges.", "by_the_cell's_charge": {"+1": {"guest": 2.7, "atom_that_it_replaces": 2.34, "nearest_neighbours": [{"element": "O", "count": 6, "mean_charge": -1.29, "in_the_perfect_crystal": -1.32}]}, "−1": {"guest": 2.0, "atom_that_it_replaces": 2.34, "nearest_neighbours": [{"element": "O", "count": 6, "mean_charge": -1.3, "in_the_perfect_crystal": -1.32}]}}}, "second_code": {"method": "Our DFT code repeated the stable states in r²SCAN as single points on VASP's structures and spins, with its own PAW files and its own energies of the elements. It then searched each for a lower electronic state, with the spin free and the atoms held. The structures, the band edges, any change in a larger supercell and any hydrogen-like estimate are taken from the first calculation, so those aren't checked.", "formation_energy_from_the_elements_in_mid_gap": {"VASP_eV": 8.26, "dft_eV": 8.14, "difference_as_percent": -1.4}, "search_by_charge": {"+1": "It found no state more than 0.05 eV lower.", "−1": "It found no state more than 0.05 eV lower."}}}, "HSE06": {"method": {"name": "HSE06 supercell at one k-point, with the atoms relaxed from where r²SCAN left them after a search in PBEsol, and corrected for its size, with r²SCAN's changes of energy in a larger supercell of 130 atoms", "program": "Our DFT code, after the semilocal runs in VASP 6.6.1, with our own scripts for the search, the relaxations and the size correction", "known_error": "As it's run here, 19 levels of single donors were 0.10 eV from measured ones on average, or 32% of their mean depth. It gave no value for 1 more, which may be the harder ones. The tests of the method as it's run here weren't blind: the calculation, and our rules for which values count, were refined after results on those cases had been seen, though nothing was fitted to them. With an earlier build of VASP, no larger supercell and the atoms held, a blind test missed our pass mark on 20 donors, whose depths were 0.13 eV from measured ones on average (59% of the mean depth)."}, "values": {"host_band_gap_eV": 3.33, "stable_charges": null, "transition_levels": [{"charges": "+1/-1", "above_valence_band_eV": null, "below_conduction_band_eV": null}]}}, "DD-RSH-CAM": {"method": {"name": "DD-RSH-CAM supercell at one k-point, with the atoms relaxed from where r²SCAN left them after a search in PBEsol, and corrected for its size, with r²SCAN's changes of energy in a larger supercell of 130 atoms", "program": "Our DFT code, after the semilocal runs in VASP 6.6.1, with our own scripts for the search, the relaxations and the size correction", "known_error": "As it's run here, 20 levels of single donors were 0.15 eV from measured ones on average, or 50% of their mean depth, and mostly too deep. The tests of the method as it's run here weren't blind: the calculation, and our rules for which values count, were refined after results on those cases had been seen, though nothing was fitted to them. With an earlier build of VASP, no larger supercell and the atoms held, a blind test missed our pass mark on 17 donors, whose depths were 0.19 eV from measured ones on average (79% of the mean depth)."}, "values": {"host_band_gap_eV": 4.27, "stable_charges": null, "transition_levels": [{"charges": "+1/-1", "above_valence_band_eV": null, "below_conduction_band_eV": null}]}}}, "agreement": "No functional gave this defect settled charges or levels, so there are none to compare.", "formation_energy_from_the_elements_in_mid_gap": {"about": "The guest comes from its element at 0 K, and any atom that it replaces returns to its own, so no compound limits their chemical potentials. The Fermi level is in the middle of HSE06's gap, and each method has its own lowest charge there. The elements have r²SCAN's structures and magnetic orders in each method, but for weak moments and moves worth under 0.05 eV, and any change that r²SCAN found in a larger supercell is added in each. Unless it's noted otherwise, the r²SCAN and rev-vdW-DF2 values are VASP's, shifted by our DFT code's difference from it on single points in r²SCAN. The HSE06 value comes from the same code and supercells as its levels, with no dispersion forces. The rev-vdW-DF2 value comes from single points in VASP on r²SCAN's structures and spins, at each charge within 0.5 eV of the lowest in r²SCAN. HSE06's and rev-vdW-DF2's formation energies haven't been checked against measurements. HSE06's value rests on elemental Ti, and a hybrid is poorly suited to a metal with partly filled d bands.", "r²SCAN": {"program": "VASP, shifted towards our DFT code", "charge": 1, "energy_eV": 8.14}, "HSE06": {"program": "our DFT code", "charge": 1, "energy_eV": 8.21, "by_charge_with_fermi_level_at_valence_band_top_eV": {"+1": 6.54}}, "rev-vdW-DF2": {"program": "VASP, shifted towards our DFT code", "charge": 1, "energy_eV": 8.02}, "agreement": {"on_the_sign": "they agree", "spread_eV": 0.19, "spread_as_percent_of_the_mean_size": 2}}, "explaining_quantities": {"about": "These are for the first supercell, and the charges that came out stable, except those whose energy is only an estimate. Each functional relaxes from the last one's structure, and stops once it's predicted to gain under 8 meV more (16 in r²SCAN, after its first step), so distances may be a few hundredths of an Å off its own minimum, or still the last one's. One k-point can split bonds that should be equal, by as much as 6% for a soft centre in a narrow gap, and so a splitting of that size doesn't show a real distortion. A guest's move off its site may be false too. Orbitals are Kohn–Sham ones at the supercell's one k-point, which misses the band edges, and count from that functional's own valence-band top with no correction for the cell's charge, so they aren't transition levels. The nearest atoms needn't all be bonded.", "host_band_edges_on_r²SCAN's_structure_with_the_mean_potentials_aligned": {"r²SCAN": {"valence_band_top_eV": 0.0, "conduction_band_bottom_eV": 2.24}, "HSE06": {"valence_band_top_eV": -0.7, "conduction_band_bottom_eV": 2.63}}, "r²SCAN": {"moments_and_shares": "within VASP's atomic spheres", "nearest_atoms_of_the_replaced_atom_Å": {"O": [1.95, 1.95, 1.95, 1.95, 1.95, 1.95]}, "by_charge": {"+1": {"is_settled": false, "nearest_atoms_Å": {"O": [2.04, 2.04, 2.05, 2.05, 2.05, 2.05]}, "guest_off_its_site_Å": 0.0, "largest_move_of_a_host_atom_Å": 0.3, "the_cell's_moment_μB": 0, "highest_filled_orbital": {"eV": -0.33, "percent_on_the_guest": 0}, "lowest_empty_orbital": {"eV": 2.48, "percent_on_the_guest": 24}}, "-1": {"is_settled": false, "nearest_atoms_Å": {"O": [2.19, 2.19, 2.2, 2.2, 2.2, 2.21]}, "guest_off_its_site_Å": 0.07, "largest_move_of_a_host_atom_Å": 0.58, "the_cell's_moment_μB": 0, "highest_filled_orbital": {"eV": 1.09, "percent_on_the_guest": 22}, "lowest_empty_orbital": {"eV": 2.81, "percent_on_the_guest": 0}}}}, "HSE06": {"moments_and_shares": "Hirshfeld's and Voronoi's, in our DFT code", "nearest_atoms_of_the_replaced_atom_Å": {"O": [1.95, 1.95, 1.95, 1.95, 1.95, 1.95]}, "by_charge": {"+1": {"is_settled": false, "nearest_atoms_Å": {"O": [2.03, 2.03, 2.03, 2.03, 2.04, 2.04]}, "guest_off_its_site_Å": 0.0, "largest_move_of_a_host_atom_Å": 0.24, "the_cell's_moment_μB": 0, "highest_filled_orbital": {"eV": -0.31, "percent_on_the_guest": 0}, "lowest_empty_orbital": {"eV": 3.73, "percent_on_the_guest": 18}}, "-1": {"is_settled": false, "nearest_atoms_Å": {"O": [2.18, 2.19, 2.19, 2.2, 2.21, 2.22]}, "guest_off_its_site_Å": 0.04, "largest_move_of_a_host_atom_Å": 0.55, "the_cell's_moment_μB": 0, "highest_filled_orbital": {"eV": 1.27, "percent_on_the_guest": 22}, "lowest_empty_orbital": {"eV": 3.97, "percent_on_the_guest": 0}}}}, "DD-RSH-CAM": {"moments_and_shares": "Hirshfeld's and Voronoi's, in our DFT code", "nearest_atoms_of_the_replaced_atom_Å": {"O": [1.95, 1.95, 1.95, 1.95, 1.95, 1.95]}, "by_charge": {"+1": {"is_settled": false, "nearest_atoms_Å": {"O": [2.02, 2.02, 2.03, 2.03, 2.03, 2.04]}, "guest_off_its_site_Å": 0.0, "largest_move_of_a_host_atom_Å": 0.21, "the_cell's_moment_μB": 0, "highest_filled_orbital": {"eV": -0.29, "percent_on_the_guest": 0}, "lowest_empty_orbital": {"eV": 4.64, "percent_on_the_guest": 21}}, "-1": {"is_settled": false, "nearest_atoms_Å": {"O": [2.18, 2.19, 2.19, 2.21, 2.22, 2.23]}, "guest_off_its_site_Å": 0.03, "largest_move_of_a_host_atom_Å": 0.52, "the_cell's_moment_μB": 0, "highest_filled_orbital": {"eV": 1.46, "percent_on_the_guest": 24}, "lowest_empty_orbital": {"eV": 4.92, "percent_on_the_guest": 0}}}}}, "structure": {"host": {"relaxed_in": "r²SCAN", "relaxed_by": "our DFT code", "cell": {"a": 3.907}, "sites": [["Sr", "1a", 0, 0, 0], ["Ti", "1b", 0.5, 0.5, 0.5], ["O", "3c", 0, 0.5, 0.5]], "starting_structure": "a measured one from the Crystallography Open Database"}, "defect_in_r²SCAN": {"supercell_vectors_Å": [[3.907, 7.813, 3.907], [3.907, 3.907, -7.813], [-3.907, 7.813, -3.907]], "the_16_nearest_atoms_from_the_guest_by_charge_Å": {"+1, not settled": [["O", 0.19, 0.2, -2.02], ["O", -0.19, -0.21, 2.03], ["O", -2.03, -0.2, -0.19], ["O", 2.03, 0.2, 0.2], ["O", -0.2, 2.03, 0.21], ["O", 0.2, -2.03, -0.2], ["Sr", -1.98, 1.97, -1.98], ["Sr", 1.99, -1.98, 1.98], ["Sr", 2.01, 2.0, -1.98], ["Sr", -1.98, -2.0, -2.02], ["Sr", -2.01, -2.0, 1.98], ["Sr", 1.98, 1.99, 2.01], ["Sr", -2.01, 1.98, 2.01], ["Sr", 2.01, -1.98, -2.01], ["Ti", -0.03, 3.95, -0.02], ["Ti", 0.03, -3.96, 0.02]], "-1, not settled": [["O", 0.11, -2.17, -0.22], ["O", 2.14, -0.02, 0.48], ["O", -0.24, -0.41, 2.14], ["O", -2.17, -0.28, -0.17], ["O", -0.08, 2.13, 0.56], ["O", 0.48, 0.05, -2.16], ["Sr", -2.07, 1.94, -1.95], ["Sr", 2.01, 2.0, -1.96], ["Sr", -1.96, -2.05, -1.98], ["Sr", 1.98, 1.95, 2.06], ["Sr", 1.95, -2.08, -1.98], ["Sr", 1.96, -2.05, 2.02], ["Sr", -2.07, 1.92, 2.04], ["Sr", -2.06, -2.07, 1.96], ["Ti", -0.06, 3.88, 0.04], ["Ti", 3.92, -0.04, 0.03]]}}}, "notes": {"on all the methods": ["The perfect crystal gains by a distortion that a defect or a carrier set off in another calculation, so it is probably unstable at 0 K. These numbers count from the undistorted form, and a state whose cell has taken up that distortion comes out too low.", "Charges from +1 to −1 were calculated, in a supercell of 60 atoms whose images lie 9.6 Å apart. There, at one mean-value k-point, away from Γ, VASP relaxed 39 defect structures with PBEsol, and then, with r²SCAN, the best at each charge that the defect held. A relaxation stops, often at its first step in the second functional, once it is predicted to gain under 4 meV more in the first or 8 meV in the second (16 after its first step), and that gain is counted. One that runs out of steps may have up to 50 meV left. The size correction (after Kumagai and Oba) uses a static permittivity taken as over 200. In our DFT code's perturbation theory with r²SCAN a polar vibration is imaginary, at 91i cm⁻¹, so the crystal has no static permittivity of its own, and that vibration is taken as real and very soft. Of the structures in PBEsol, 28 began from random distortions, at charges of +1, 0 and −1. Where PBEsol left other forms near the best there, the lowest few were relaxed in r²SCAN too. That stage found no clearly lower state that is counted.", "Spin–orbit coupling is left out, and could move a level in the 6p shell of Bi by half an eV or more, though hardly one in its 6s shell.", "Only the nearest neighbours are listed, so longer bonds may be left out.", "Every value leaves out spin–orbit coupling, which in r²SCAN narrows the host's gap by 0.02 eV (1%).", "The host was relaxed with its symmetry kept. On a coarser k-mesh that both codes took, VASP's gap with the supercell's PAW files differs from our DFT code's in HSE06 by −0.077 eV (−2.3%), and in DD-RSH-CAM by −0.089 eV (−2.1%). The conduction-band bottom is set by our DFT code's gap, so depths below it from VASP's cells would change by as much against VASP's own.", "DD-RSH-CAM's share of exact exchange comes from the electronic permittivity in r²SCAN, and wasn't made self-consistent. Fitted to the screening in the random-phase approximation on r²SCAN's bands, its inverse range is 1.43 Å⁻¹.", "The search can still miss a lower structure. In 91 settled defects of a random sample, twelve further random starting structures at each charge that they held lowered the least energy at some Fermi level by over 0.1 eV in 11, in r²SCAN's first supercell. The median of those falls was 0.4 eV (17% of the gap), and the largest 1.9 eV. Counting unstable charges too, 27 of 424 states fell by over 0.1 eV. This record's values include no such further random structures.", "To scale any error here, 0.1 eV is 3% of this crystal's gap in HSE06. The tests and other runs of ours that the methods' notes cite mostly used earlier builds of the programs."], "on r²SCAN": ["Aligned by the mean electrostatic potential, HSE06's valence-band top lies 0.70 eV below r²SCAN's, and its conduction-band bottom 0.39 eV above r²SCAN's, whose gap is 2.24 eV with the supercell's settings. Unless it is said below, a deep level stays put while those edges move, so its depth changes by that edge's shift.", "With r²SCAN, VASP also relaxed the states that are stable or nearly so in a larger supercell, of 130 atoms whose images lie 12.4 Å apart, and corrected them likewise. That changed their energies by −0.11 eV at +1 and −0.21 eV at −1. The results include those changes, while the structures are the first cell's. Any other charge takes the change of the nearest one that was repeated. Counting from the valence-band top, the first cell alone gave (+1/−1) unsettled at 2.45 eV. A still larger cell might move the formation energy by up to as much again, either way.", "The level (+1/0) isn't settled: at a charge of 0, the search for a trapped electron found, as its lowest, one that has at most a quarter of its orbital on any one atom, and whose depth this method can't give. Such a carrier can still be a small polaron that one atom shares with its neighbours. By r²SCAN or r²SCAN+rVV10, with the self-interaction taken out, most that we examined had over two thirds of their orbital on seven atoms. Whatever that state's energy, the charges +1 and −1 cross 2.40 eV above the valence-band top and 0.93 eV below the conduction-band bottom, so the donor level is at least that deep.", "At a charge of +1, it has 6 O at 2.05 Å, where Ti had 6 O at 1.95 Å. At a charge of −1, it has 6 O at 2.20 Å, where Ti had 6 O at 1.95 Å.", "These further numbers aren't settled. A state at a charge of 0 isn't counted, since a carrier might trap itself more deeply. If it is counted, then by r²SCAN's own states, at +1, 0 and −1, the metastable (+1/0) lies 0.69 eV below the conduction-band bottom. At a charge of 0 the search for a trapped electron found one that is bound by 0.73 eV, but only 24% of it lies on its leading atom. The distortion that traps the electron costs 0.97 eV, so that its light would peak at 1.62 eV.", "Whether a charge more negative than 0 is stable isn't known, since that turns on an energy that this method can't give.", "These numbers aren't settled, and are only for information. The charges that came out stable are +1 and −1. With the Fermi level at the valence-band top, the formation energy came out at 2.67 eV or less at a charge of 0 and 4.14 eV at −1. A bound isn't a run's energy, but that of the next charge with a weakly bound carrier added. Counted from the valence-band top, the runs put the level (+1/−1) at 2.40 eV.", "O₂ is taken as no richer than at 1000 K and 1 bar, and all else is at 0 K. With the Fermi level less than 0.67 eV above the valence-band top its energy is below zero, so it would form until it had pushed the Fermi level back.", "In such a compound of Ti, HSE06's gap may be too wide as well as too narrow, and the levels' depths err with it. The edges' error also passes into the formation energies of charged states, and of those with a shallow or localised carrier.", "The chemical potentials rest on energies at 0 K in r²SCAN, by our DFT code, of the elements, the host and any competing phases, each relaxed within its symmetry and searched for lower magnetic states in small cells. Those phases were picked from lists of known and predicted crystals by earlier calculations and learned potentials' estimates, so one may have been missed. Unmeasured cells that seem to be only the host with a little of the guest weren't counted."], "on HSE06": ["Our DFT code then relaxed the perfect cell and three of the defect's structures in HSE06, on the same lattice. The perfect cell's atoms hardly moved. The valence-band top is the perfect cell's highest level, moved by HSE06's step from its k-point to the true top, and the gap of 3.3 eV is HSE06's by our DFT code.", "At each structure's end our DFT code searched for a lower electronic state, with the net spin free. The atoms were held in that search, so it can miss a state that is lower only once they have moved. For the states that count it found none more than 0.03 eV lower.", "With r²SCAN, VASP also relaxed the states that are stable or nearly so in a larger supercell, of 130 atoms whose images lie 12.4 Å apart, and corrected them likewise. That changed their energies by −0.11 eV at +1 and −0.21 eV at −1. HSE06 wasn't run in that cell, and its energies at those charges are given the same changes. Any other charge takes the change of the nearest one that was repeated.", "As the Fermi level rises through the gap, the defect's charge seems to go from +1 to −1. (+1/−1) isn't settled: at a charge of 0, the search for a trapped electron found, as its lowest, one that has at most a quarter of its orbital on any one atom, and whose depth this method can't give. Such a carrier can still be a small polaron that one atom shares with its neighbours. By r²SCAN or r²SCAN+rVV10, with the self-interaction taken out, most that we examined had over two thirds of their orbital on seven atoms. Whatever that state's energy, the charges +1 and −1 cross 2.41 eV above the valence-band top and 0.92 eV below the conduction-band bottom, so the donor level is at least that deep. The charge of −1 may not be stable at all, since the state at a charge of 0 may lie lower.", "Counting from the valence-band top, the study from r²SCAN's energies, in the same gap, has (+1/−1) unsettled at 2.40 eV. Not all of that study's levels are settled.", "At a charge of +1, it has 6 O at 2.03 Å, where Ti had 6 O at 1.95 Å. At a charge of −1, it has 6 O at 2.18 to 2.22 Å, where Ti had 6 O at 1.95 Å.", "The defect's own relaxation in HSE06 gained 0.06 eV at +1 and 0.05 eV at −1.", "These further numbers aren't settled. A state at a charge of 0 isn't counted, since a carrier is held only weakly or loosely, and a distortion that wasn't calculated might trap it. If it is counted, then by HSE06's own states, at +1, 0 and −1, the metastable (+1/0) lies 0.54 eV below the conduction-band bottom, and the uncounted state at a charge of 0 misses being stable by 0.39 eV.", "In such a compound of Ti, HSE06's gap may be too wide as well as too narrow, and the levels' depths err with it."], "on DD-RSH-CAM": ["Our DFT code then relaxed the perfect cell and three of the defect's structures in DD-RSH-CAM, on the same lattice. The perfect cell's atoms hardly moved. The valence-band top is the perfect cell's highest level, moved by DD-RSH-CAM's step from its k-point to the true top, and the gap of 4.3 eV is DD-RSH-CAM's by our DFT code. DD-RSH-CAM's share of exact exchange falls from 100% at short range to 18% at long range, which is the inverse of the crystal's electronic permittivity, and is half way between at 0.3 Å. Where a band edge is made of d levels whose shell isn't full, DD-RSH-CAM's gap can be far too wide: by 1 to 3 eV in the monoxides from MnO to NiO (Liu et al., 2020, J. Phys.: Condens. Matter 32, 015502). In our tests it is 0.7 eV too wide in TiO₂, whose shell is empty, and in LiCoO₂, whose cobalt has no moment, it is 6.5 eV where HSE06 gives 4.2.", "At each structure's end our DFT code searched for a lower electronic state, with the net spin free. The atoms were held in that search, so it can miss a state that is lower only once they have moved. For the states that count it found none more than 0.03 eV lower.", "With r²SCAN, VASP also relaxed the states that are stable or nearly so in a larger supercell, of 130 atoms whose images lie 12.4 Å apart, and corrected them likewise. That changed their energies by −0.11 eV at +1 and −0.21 eV at −1. DD-RSH-CAM wasn't run in that cell, and its energies at those charges are given the same changes. Any other charge takes the change of the nearest one that was repeated.", "As the Fermi level rises through the gap, the defect's charge seems to go from +1 to −1. (+1/−1) isn't settled: at a charge of 0, the search for a trapped electron found, as its lowest, one that has at most a quarter of its orbital on any one atom, and whose depth this method can't give. Such a carrier can still be a small polaron that one atom shares with its neighbours. By r²SCAN or r²SCAN+rVV10, with the self-interaction taken out, most that we examined had over two thirds of their orbital on seven atoms. Whatever that state's energy, the charges +1 and −1 cross 2.97 eV above the valence-band top and 1.30 eV below the conduction-band bottom, so the donor level is at least that deep. The charge of −1 may not be stable at all, since the state at a charge of 0 may lie lower.", "Counting from the valence-band top, the study from r²SCAN's energies, in HSE06's gap of 3.3 eV, has (+1/−1) unsettled at 2.40 eV. Not all of that study's levels are settled.", "At a charge of +1, it has 6 O at 2.03 Å, where Ti had 6 O at 1.95 Å. At a charge of −1, it has 6 O at 2.18 to 2.23 Å, where Ti had 6 O at 1.95 Å.", "The defect's own relaxation in DD-RSH-CAM gained 0.11 eV at +1 and 0.10 eV at −1.", "These further numbers aren't settled. A state at a charge of 0 isn't counted, since a carrier is held only weakly or loosely, and a distortion that wasn't calculated might trap it. If it is counted, then by DD-RSH-CAM's own states, at +1, 0 and −1, the metastable (+1/0) lies 0.90 eV below the conduction-band bottom, and the uncounted state at a charge of 0 misses being stable by 0.40 eV."]}, "run_times": ["HSE06 single point, with a search for lower states, in our DFT code (60 atoms): 207 s on 8 vCPUs (AMD EPYC).", "HSE06 relaxation, with a search for lower states, in our DFT code, 4 runs (60 atoms): 83 to 2,827 s each on 8 vCPUs (AMD EPYC, Intel Xeon).", "HSE06 band edges of the host in our DFT code (5 atoms): 6 s on 16 vCPUs (AMD EPYC).", "DD-RSH-CAM single point, with a search for lower states, in our DFT code (60 atoms): 386 s on 8 vCPUs (AMD EPYC).", "DD-RSH-CAM relaxation, with a search for lower states, in our DFT code, 4 runs (60 atoms): 120 to 1,467 s each on 8 vCPUs (AMD EPYC, Intel Xeon).", "DD-RSH-CAM band edges of the host in our DFT code (5 atoms): 7 s on 16 vCPUs (AMD EPYC).", "HSE06 single point of a reference in our DFT code, 2 runs (2 atoms): 30 to 37 s each on 8 vCPUs (AMD EPYC).", "r²SCAN single point, with a search for lower states, in our DFT code, 3 runs (60 atoms): 43 to 101 s each on 8 vCPUs (AMD EPYC, Intel Xeon).", "r²SCAN single point of a reference in our DFT code, 2 runs (2 atoms): 5 to 6 s each on 8 vCPUs (AMD EPYC)."]}